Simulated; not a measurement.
{"formula": "Cs2NaInH6", "space_group": "Fm-3m", "property": "effective masses", "method": {"name": "r²SCAN without spin–orbit coupling or phonons, as the bare bands' conductivity masses, averaged over each edge's carriers at 300 K", "program": "The DFT code and BoltzTraP2 26.3.1", "known_error": "In our tests against HSE06 with spin–orbit coupling, r²SCAN's mean masses were 8% off for the electrons of 12 semiconductors and 13% off for the holes of nine, which were mostly too light."}, "notes": ["The distance to the next band is the least at one k-point, among the states within 0.1 eV of the edge.", "The remaining notes are on the crystal's structure and ground state.", "The gap in r²SCAN is typically 20 to 30% too narrow, by our tests."], "values": {"electron_mass_mₑ": 0.37, "electron_density_of_states_mass_mₑ": 0.36, "effective_density_of_conduction_states_at_300_K_per_cm3": 5.5e+18, "conduction_bottom_at": "Γ", "distance_to_the_next_conduction_band_eV": 3.86, "hole_mass_mₑ": 1.1, "hole_density_of_states_mass_mₑ": 2.2, "effective_density_of_valence_states_at_300_K_per_cm3": 8e+19, "valence_top_at": "X", "distance_to_the_next_valence_band_eV": 0.89}, "structure": {"cell": {"a": 8.855}, "sites": [["Cs", "8c", 0.25, 0.25, 0.25], ["Na", "4a", 0, 0, 0], ["In", "4b", 0.5, 0.5, 0.5], ["H", "24e", 0.277, 0, 0]], "relaxed_in": "r²SCAN", "starting_structure": "a calculated one from the Materials Project"}, "ground_state": {"method": "r²SCAN", "program": "dft", "energy_above_hull_meV_per_atom": 3, "magnetic_order": "none"}, "run_times": {"this_property": ["r²SCAN single point with band energies, 4 runs (10 atoms, 4×4×4 k-mesh): from 3 s (bands at 10 k-points) to 17 s (bands at 117 k-points) on 4 vCPUs (Intel Xeon), summing to 40 s.", "r²SCAN single point with band energies, 2 runs (10 atoms, 4×4×4 k-mesh, bands at 320 k-points): 5 to 7 s each on 16 vCPUs (Intel Xeon).", "BoltzTraP2, band interpolation and Boltzmann transport (10 atoms, 3 bands, 166 irreducible k-points): 7 s on 4 vCPUs (Intel Xeon).", "Together these used 6.3 vCPU-minutes."]}}